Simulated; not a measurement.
{"formula": "ScRh", "space_group": "Pm-3m", "property": "Bader charges", "method": {"name": "r²SCAN, with Bader's analysis of the density", "program": "our DFT code", "known_error": "In our tests on over 100 crystals, our DFT code's and VASP's mean charges of an element differed by 0.01 e in the median, and by about 0.3 e at most, in perchlorates, where our DFT code's match a calculation with all the electrons."}, "notes": ["A Bader charge is not an oxidation state: in a salt it's usually smaller, and in an alloy it also counts how the atoms share the space.", "Our own script averages the atoms' charges, and gives any maximum of the density on a bond between two like atoms of a non-metal or metalloid to those atoms.", "Electrons between the atoms, as in an electride, count as an atom's unless the density has a maximum there."], "structure": {"cell": {"a": 3.21}, "sites": [["Sc", "1a", 0, 0, 0], ["Rh", "1b", 0.5, 0.5, 0.5]], "relaxed_in": "r²SCAN", "starting_structure": "a measured one from the Crystallography Open Database"}, "values": {"mean_charges_e": {"Sc": 1.57, "Rh": -1.57}, "mean_basin_volumes_Å3": {"Sc": 10.1, "Rh": 23.0}}, "ground_state": {"method": "r²SCAN", "program": "our DFT code", "energy_above_hull_meV_per_atom": 0, "magnetic_order": "none"}, "run_times": {"this_property": ["Our DFT code, r²SCAN single point with Bader charges (2 atoms, 6,912 k-points): 3 s on 4 vCPUs (AMD EPYC)."]}}